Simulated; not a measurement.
{"formula": "LaSb5O12", "space_group": "R-3m", "property": "electronic permittivity and Born charges", "method": {"name": "HSE06 perturbation theory, with the ions held, on the structure from r²SCAN", "program": "dft", "known_error": "In our tests of HSE06 on 19 crystals without moments, the electronic permittivity was typically 2% from the measured one, and at worst 35% too low."}, "notes": ["The indices and the reflectance, at normal incidence, hold well below the gap and above the vibrations, and the polarisability is by Clausius and Mossotti's relation. A single permittivity is a mean over directions, and the single index and the reflectance follow from the mean electronic permittivity. The principal indices are listed lowest first, and the birefringence is their spread.", "Tensors have x along a and y in the plane of a and b, and a Born tensor is that of the atom at its site's listed position, with a row for each direction of the field. An element's sites are numbered in the structure's order.", "The structure's stability wasn't tested in HSE06.", "The values leave out spin–orbit coupling.", "The remaining notes are on the crystal's structure and ground state.", "The gap in r²SCAN is typically 20 to 30% too narrow, by our tests."], "values": {"electronic_permittivity": 3.91, "refractive_index": 1.98, "principal_refractive_indices": [1.959, 1.986, 1.986], "birefringence": 0.027, "reflectance_below_the_gap": 0.108, "electronic_polarisability_Å3_per_formula_unit": 30.0, "electronic_permittivity_tensor": [[3.94, 0, 0], [0, 3.94, 0], [0, 0, 3.84]], "born_charges_e": [{"site": "La", "mean": 4.35, "tensor": [[4.2, 0, 0], [0, 4.2, 0], [0, 0, 4.64]]}, {"site": "Sb1", "mean": 3.27, "tensor": [[3.44, 0, 0], [0, 3.44, 0], [0, 0, 2.94]]}, {"site": "Sb2", "mean": 4.97, "tensor": [[4.5, 0, 0], [0, 5.75, 0.11], [0, -0.44, 4.67]]}, {"site": "O1", "mean": -2.17, "tensor": [[-1.99, -0.65, 0.04], [-0.65, -2.74, -0.02], [-0.04, 0.02, -1.77]]}, {"site": "O2", "mean": -2.13, "tensor": [[-2.48, 0.76, -1.0], [0.76, -1.6, 0.58], [-0.29, 0.17, -2.32]]}]}, "structure": {"cell": {"a": 7.307, "c": 16.551}, "sites": [["La", "3a", 0, 0, 0], ["Sb", "6c", 0, 0, 0.3476], ["Sb", "9d", 0.5, 0, 0.5], ["O", "18h", 0.1247, 0.8753, 0.1338], ["O", "18h", 0.1317, 0.8683, 0.7167]], "relaxed_in": "r²SCAN", "starting_structure": "a measured one from the Crystallography Open Database"}, "ground_state": {"method": "r²SCAN", "program": "dft", "energy_above_hull_meV_per_atom": 0, "magnetic_order": "none"}, "notes_on_the_results": {"notes": ["The field's k-mesh was a little too coarse. So the response is corrected by two thirds of the change that r²SCAN shows from that mesh to a converged one, since HSE06's electronic permittivity changed by about that share in our tests. Uncorrected, its mean is 3.88."]}, "run_times": {"this_property": ["HSE06 single point (18 atoms, 16 k-points): 47 s on 16 vCPUs (Intel Xeon).", "HSE06 DFPT permittivity and Born charges with their ground state (18 atoms, 16 k-points): 3.0 min on 16 vCPUs (AMD EPYC).", "r²SCAN DFPT permittivity and Born charges with their ground state (18 atoms, 16 k-points): 3.3 min on 4 vCPUs (Intel Xeon).", "r²SCAN DFPT permittivity and Born charges with their ground state (18 atoms, 50 k-points, 6×6×6 k-mesh for the field's response in a reduced basis): 2.4 min on 16 vCPUs (AMD EPYC).", "Together these used 1.9 vCPU-hours."]}}